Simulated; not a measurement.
{"formula": "ZnIn2O4", "space_group": "Fd-3m", "property": "point defect", "of": {"defect": "O vacancy"}, "method": {"name": "r²SCAN supercell at one k-point, searched from several starting structures in PBEsol, corrected for its size, and set against HSE06's band edges", "program": "VASP 6.6.1, with our DFT code for the band edges and the permittivity, and pydefect 0.10.1 for the correction", "known_error": "Seven anion vacancies' levels were 0.6 eV from measured ones on average; formation energies were 0.5 eV off for Schottky and Frenkel pairs, nearly all in halides, and a like calculation of neutral oxygen vacancies was 0.8 eV off."}, "notes": ["Charges from +2 to 0 were calculated, in a supercell of 84 atoms whose images lie 10.9 Å apart. There, at one mean-value k-point, away from Γ, VASP relaxed six defect structures with PBEsol, and then, with r²SCAN, the best at each charge that the defect held. A relaxation stops, often at its first step in the second functional, once it is predicted to gain under 4 meV more in the first or 8 meV in the second, and that gain is counted. One that runs out of steps may have up to 50 meV left. The size correction (after Kumagai and Oba) uses a static permittivity of 10.5.", "The remaining notes are on the crystal's structure and ground state.", "The gap of an oxide of Zn, Cd, In or tetravalent Sn in r²SCAN is often half the real one."], "caution": "Some of these results are doubtful; see the notes after them.", "values": {"host_band_gap_eV": 2.95, "stable_charges": [2, 1, 0], "further_charges_may_be_stable": true, "transition_levels": [{"charges": "+2/+1", "above_valence_band_eV": 2.23, "below_conduction_band_eV": 0.72}, {"charges": "+1/0", "above_valence_band_eV": 2.55, "below_conduction_band_eV": 0.4}], "formation_energy_with_fermi_level_at_valence_band_top_eV": {"+2": -3.55, "+1": -1.32, "0": 1.23}, "formation_energy_with_fermi_level_in_mid_gap_eV": -0.6, "growth_for_these_energies": {"favours_the_defect": "most", "chemical_potentials_from_elements_at_0_K_eV": {"O": -3.07}, "in_equilibrium_with": ["the phases into which the crystal would decompose, in its place", "solid In₂O₃ from the Materials Project", "solid InO from Alexandria"]}, "opposite_growth": {"chemical_potentials_from_elements_at_0_K_eV": {"O": -1.1}, "in_equilibrium_with": ["the phases into which the crystal would decompose, in its place", "O₂ gas at 1000 K and 1 bar"], "adds_to_formation_energy_eV": 1.97}, "unpaired_electrons": {"+2": 0, "+1": 1, "0": 0}, "capture_of_a_carrier": {"charge_before": 1, "captures": "hole", "zero_phonon_line_eV": 2.23, "relaxation_energy_eV": 0.73, "mean_phonon_energy_meV": 43, "huang_rhys_factor": 16.8, "classical_barrier_to_nonradiative_capture_eV": 0.78, "emission_peak_if_radiative_eV": 1.5, "emission_width_at_300_K_eV": 0.51}}, "structure": {"origin_choice": 2, "cell": {"a": 8.925}, "sites": [["Zn", "8a", 0.125, 0.125, 0.125], ["In", "16d", 0.5, 0.5, 0.5], ["O", "32e", 0.256, 0.256, 0.256]], "relaxed_in": "r²SCAN", "starting_structure": "a calculated one from the Materials Project"}, "ground_state": {"method": "r²SCAN", "program": "our DFT code", "energy_above_hull_meV_per_atom": 33, "magnetic_order": "none"}, "notes_on_the_results": {"notes": ["Aligned by the mean electrostatic potential, HSE06's valence-band top lies 0.77 eV below r²SCAN's, and its conduction-band bottom 0.25 eV above r²SCAN's, whose gap is 1.93 eV with the supercell's settings. Unless it is said below, a deep level stays put while those edges move, so its depth changes by that edge's shift.", "At a charge of +2, its nearest Zn (at first 2.02 Å away) moves about 0.65 Å outwards, and its 3 nearest In (at first 2.18 Å away) move about 0.2 Å outwards. At a charge of +1, with one unpaired electron and 57% of the atoms' spin on three O and three In, its nearest Zn (at first 2.02 Å away) moves about 0.6 Å outwards, and its 3 nearest In (at first 2.18 Å away) move about 0.05 Å outwards. At a charge of 0, its nearest Zn (at first 2.02 Å away) moves about 0.5 Å outwards, and its 3 nearest In (at first 2.18 Å away) move about 0.1 Å inwards.", "These energies put the crystal 33 meV per atom above its competing phases of other formulas, so it is taken as level with them, which narrows the chemical potentials' range or fixes them.", "At a charge of +1 the defect can capture a hole from the valence-band top, which frees 2.23 eV. The atoms then move, by 3.1 amu^½ Å in mass-weighted distance, and give 0.73 eV to phonons, so the emission peaks at 1.50 eV. Of that relaxation, 0.25 eV is the correction for the cell's size, mostly for the ions' polarisation beyond it. The motion and its forces are only those within the cell. By the forces that set off that motion, the phonons' mean energy is 43 meV, and so the Huang–Rhys factor is 17. That makes the band 0.42 eV wide at half its height in the cold, and 0.51 eV at 300 K. The two states' parabolas cross 0.78 eV up, which is the classical barrier to capture without light. Any error in HSE06's gap passes into these energies. Stiff modes rule the phonons' mean energy, so the Huang–Rhys factor is a lower bound. The hole is taken from its band's edge, though by this method it first traps itself in this crystal, by perhaps 0.20 eV, which would lower the zero-phonon line by as much. In our tests in GaN, this method's emission peaks were 0.15 to 0.9 eV too low.", "No run was made at a negative charge, since the search stops where PBEsol shows no level of the defect's own for more electrons, so such a state isn't ruled out.", "O₂ is taken as no richer than at 1000 K and 1 bar, and all else is at 0 K. With the Fermi level less than 1.78 eV above the valence-band top its energy is below zero, so it would form until it had pushed the Fermi level back.", "HSE06 often makes so wide a gap too narrow, by a few tenths of an eV or, in the widest, by over 2 eV, so levels may lie further from one edge or both than is given, and one just inside the true gap may be missed. The edges' error also passes into the formation energies of charged states, and of those with a shallow or localised carrier.", "The remaining notes are on the crystal's structure and ground state.", "Learned potentials relaxed some other structures of this formula and put them higher, and DFT didn't calculate them, so one may still be lower."]}, "run_times": {"this_property": ["Our DFT code, r²SCAN single point (14 atoms, 4×4×4 k-mesh): 4 s on 4 vCPUs (Intel Xeon 6975P-C).", "Our DFT code, HSE06 single point (14 atoms, 4×4×4 k-mesh): 18 s on 16 vCPUs (Intel Xeon).", "Our DFT code, r²SCAN single point with band energies (14 atoms, 5×5×5 k-mesh, bands at 4 k-points): 6 s on 4 vCPUs (Intel Xeon 6975P-C).", "Our DFT code, r²SCAN DFPT Γ-point phonons, permittivity and Born charges with their ground state (14 atoms, 5×5×5 k-mesh, further k-points of its own for the field's response): 2.7 min on 4 vCPUs (AMD EPYC).", "pydefect, finite-size charge corrections, 11 runs: 2 to 5 s each on 4 vCPUs, summing to 31 s.", "Its runs, timed or not, include those on the perfect crystal, and any on an element, but not those behind its hull of competing phases."]}}